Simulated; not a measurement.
{"formula": "Sc2Zr5O13", "space_group": "R3", "property": "lattice thermal conductivity", "of": {"temperature_K": 600}, "method": {"name": "the phonons' Boltzmann equation with three-phonon, four-phonon and isotope scattering, and wave-like tunnelling between branches, on forces from r²SCAN", "program": "The DFT code, phono3py 4.13 and FourPhonon 1.3, with our own scripts for the force constants", "known_error": "In our tests near 300 K, some in PBEsol, crystals that were too anharmonic for this method or had imaginary modes came out at 0.3 to 4 times the measured value."}, "notes": ["The crystal is taken as perfectly ordered, and any mixing of its elements on one kind of site, as in a solid solution, would usually lower the conductivity, and greatly if their masses differ widely.", "An element's sites are numbered in the order in which the structure lists them.", "Wavevectors q are in the reciprocal axes of the conventional cell.", "The remaining notes are on the crystal's structure and ground state.", "The gap in r²SCAN is typically 20 to 30% too narrow, by our tests."], "caution": "Some of these results are doubtful; see the notes after them.", "values": {"conductivity_W_per_m_K": null}, "structure": {"cell": {"a": 9.57, "c": 17.37}, "sites": [["Sc", "3a", 0, 0, 0], ["Sc", "9b", 0.0394, 0.2648, 0.6652], ["Zr", "3a", 0, 0, 0.4978], ["Zr", "9b", 0.0356, 0.2266, 0.1703], ["Zr", "9b", 0.1041, 0.705, 0.9905], ["Zr", "9b", 0.1473, 0.7061, 0.4848], ["O", "3a", 0, 0, 0.1358], ["O", "3a", 0, 0, 0.8488], ["O", "9b", 0.0168, 0.8189, 0.4358], ["O", "9b", 0.0245, 0.1953, 0.2945], ["O", "9b", 0.0386, 0.2509, 0.791], ["O", "9b", 0.0728, 0.2387, 0.045], ["O", "9b", 0.1173, 0.7013, 0.8643], ["O", "9b", 0.1468, 0.4659, 0.2189], ["O", "9b", 0.1572, 0.6925, 0.3604], ["O", "9b", 0.1671, 0.7324, 0.6123]], "relaxed_in": "r²SCAN", "starting_structure": "a calculated one from the Materials Project"}, "ground_state": {"method": "r²SCAN", "program": "dft", "energy_above_hull_meV_per_atom": 38, "magnetic_order": "none"}, "notes_on_the_results": {"notes": ["The conductivity isn't settled, since at 600 K the calculated widths of its phonons are on average 12.1% of their frequencies, and we trust this perturbation theory only up to 8%. The fitted force constants give no imaginary phonon.", "The solution itself came to 1.75 W/(m K), as a mean over directions. That and the figures below may be far off, and count as no values. In our tests, crystals that were too anharmonic mostly came out at 0.4 to 0.9 times their measured conductivities, but CuI at 4 times. The force constants were fitted to the forces in 92 randomly displaced supercells, with Born charges found by perturbation theory with r²SCAN.", "By direction, the solution came to 1.68 W/(m K) in the plane of a and b, and 1.88 along c.", "The heat capacity is 3.34 MJ/(m³ K). In displacements as large as classical thermal motion's, the cubic forces are 17% of the harmonic ones. The strongest bonds set that figure, which says little of a loosely held atom. Over all the modes, most of which carry little heat, the phonons' widths are on average 12.1% of their frequencies. Four-phonon collisions make 18% of the scattering of those that carry the heat.", "Half of the heat is carried by phonons below 48 cm⁻¹, and nine tenths below 330, in a spectrum that reaches 755. Half is carried by free paths of over 7.4 nm, in modes that hold 0.13% of the heat capacity. Half is carried by phonons that are faster than 4.1 km/s, and half by those that live longer than 1.4 ps. These medians follow whichever modes still carry the heat, so more scattering can raise them.", "By frequency, in steps of 50 cm⁻¹ from zero, the shares of the heat are 53, 21, 5, 5, 3, 3, 2, 3 and 2%, with 4% above 450. By branch, counted from the lowest at each wavevector, the first 6 carry 22, 38, 11, 2, 1 and 1%, and the other 114 together 25%.", "These are the 8 modes with the largest shares of the heat on this mesh of 225 wavevectors, each with its number of equivalent wavevectors, its frequency, speed and lifetime, and their joint share: branch 2 at q = (0, 0, 1/3), ×2, 31 cm⁻¹, 4.5 km/s, 16 ps, 11.2%; branch 1 at q = (1/5, 0, 0), ×6, 32 cm⁻¹, 4.2 km/s, 4.5 ps, 10.3%; branch 2 at q = (0, 1/5, 1/3), ×6, 49 cm⁻¹, 4.7 km/s, 4.0 ps, 9.0%; branch 1 at q = (0, 0, 1/3), ×2, 28 cm⁻¹, 4.4 km/s, 11 ps, 7.6%; branch 3 at q = (1/5, 0, 0), ×6, 62 cm⁻¹, 7.4 km/s, 1.0 ps, 7.0%; branch 2 at q = (1/5, 0, 1/3), ×6, 40 cm⁻¹, 3.9 km/s, 4.3 ps, 6.6%; branch 2 at q = (1/5, 0, 0), ×6, 39 cm⁻¹, 4.9 km/s, 1.5 ps, 4.5%; branch 3 at q = (0, 0, 1/3), ×2, 47 cm⁻¹, 6.9 km/s, 1.1 ps, 1.9%. The modes nearest Γ also stand for the longer waves that the mesh misses, so their shares, and those of the lowest frequencies, depend on the mesh. The four-phonon rates are sampled at random, so the lifetime and share of a mode that is scattered mostly that way can be far off.", "It would be 7% higher without four-phonon scattering, the same with one isotope of each element, and the same by relaxation times. Tunnelling between modes gives 79% of it, or 1.4 W/(m K), which is left out of the shares of the heat above. Our own correction for the longest sound waves, which phono3py's mesh samples poorly, gives 5% of the conductivity. In grains of 100 nm, whose walls scatter every phonon, it is 1.69 W/(m K), or 97% as much. That includes 1.4 W/(m K) of tunnelling, which was calculated again with the walls' scattering added to the modes' widths. Of the heat in those grains, tunnelling aside, half is carried below 62 cm⁻¹ and nine tenths below 362, and the lowest three branches carry 66%. With tunnelling, the conductivity within such a grain is 1.66 W/(m K) along a, 1.66 along b and 1.76 along c. Tunnelling isn't calculated again for the mean values without four-phonon scattering and with one isotope of each element, but is held at 1.4 W/(m K).", "By the fitted force constants, the lowest optical mode at Γ is 75 cm⁻¹, with 50% of its kinetic energy on Sc (49% on Sc1), 27% on O and 23% on Zr; and the lowest mode of the waves that double the cell, at q = (0, 0, 3/2), is 46 cm⁻¹, with 51% of its kinetic energy on Sc (51% on Sc1), 37% on O and 12% on Zr. A mode can be low because its atoms are heavy, so these shares needn't show which atom is held most loosely.", "At 600 K its phonons are strongly damped. Heat then also shifts their frequencies, which is left out, and can change the value by a third or more.", "A separate calculation of its harmonic spectrum, by frozen waves, found no imaginary mode at its own wavevectors."]}, "run_times": {"this_property": ["Drawing of randomly displaced supercells: 11 s on 4 vCPUs (Intel Xeon).", "r²SCAN single point, 96 runs: from 23 s (160 atoms, 1 k-point) to 8.5 min (200 atoms, 2 k-points) on 4 vCPUs, summing to 2.6 h.", "r²SCAN DFPT permittivity and Born charges with their ground state (40 atoms, 3×3×3 k-mesh, further k-points of its own for the field's response): 17 s on 16 vCPUs (AMD EPYC).", "phono3py and FourPhonon, phonon Boltzmann transport with three-phonon scattering and randomly sampled four-phonon processes, after a fit of force constants to given forces (40 atoms, 225 three-phonon q-points): 26 min on 16 vCPUs (Intel Xeon).", "Together these used 17 vCPU-hours."]}}